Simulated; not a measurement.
{"formula": "Tl3Pu2SnTe6", "space_group": "C2/m", "property": "altermagnetism and spin splitting", "method": {"name": "r²SCAN+rVV10", "program": "dft", "known_error": "Its classing of a given order agreed with a second analysis for all 137 antiferromagnets in our tests, so it is as sure as the calculated order and structure."}, "notes": ["The values leave out spin–orbit coupling.", "The remaining notes are on the crystal's structure and ground state.", "A partly filled 5f shell has several states in r²SCAN, and a calculation can end in one that is up to 0.1 eV per atom above the lowest, with another gap and another ranking of the magnetic orders. In our tests, r²SCAN's volumes for metals with moments on plutonium ran from 6% too small to 10% too large.", "The moments on plutonium are the spins alone, without the orbital moment, which opposes the spin and is usually as large or larger. The real moments on plutonium, and their order, may be quite different, and in many such metals they vanish. With five 5f electrons plutonium's real moment is about 1 μB at most, and with six it is zero, so a larger spin here doesn't mean a larger real moment.", "DFT can miss strong correlation in the 5f bands of plutonium, so the real states at the Fermi level may be quite different.", "r²SCAN+rVV10 can give a metal moments that are too large, or that the real one lacks, and can choose the wrong order."], "caution": "The crystal's structure or ground state is in some doubt; see the notes after the results.", "structure": {"cell": {"a": 7.848, "b": 13.504, "c": 8.31, "beta": 108.2}, "sites": [["Tl", "2a", 0, 0, 0], ["Tl", "4g", 0, 0.3351, 0], ["Pu", "4h", 0, 0.1671, 0.5], ["Sn", "2d", 0, 0.5, 0.5], ["Te", "4i", 0.2313, 0, 0.7162], ["Te", "8j", 0.2438, 0.3298, 0.7197]], "relaxed_in": "r²SCAN+rVV10", "starting_structure": "a calculated one from the Alexandria database"}, "values": {"is_altermagnet": false, "largest_spin_moment_within_a_sphere_μB": 4.81}, "ground_state": {"method": "r²SCAN+rVV10", "program": "dft", "energy_above_hull_meV_per_atom": 18, "magnetic_order": "antiferromagnetic"}, "notes_on_the_results": {"notes": ["In the calculated order, spins are opposed in 1/3 of the Pu–Pu pairs at 4.52 Å. The real crystal's pattern can be another.", "It isn't an altermagnet, since a translation takes one spin's atoms to the other's, which makes the two spins' bands the same at every k-point. None of the orders that were searched is one.", "The remaining notes are on the crystal's structure and ground state.", "In its magnetic order, a distortion strains the crystal by up to 0.5%, which is averaged out in the structure that is given."]}}